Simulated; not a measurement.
{"formula": "Mn3Ni2RhAs3", "space_group": "Amm2", "property": "Bader charges", "method": {"name": "r²SCAN, with Bader's analysis of the density", "program": "our DFT code", "known_error": "In our tests on over 100 crystals, our DFT code's and VASP's mean charges of an element differed by 0.01 e in the median, and by about 0.3 e at most, in perchlorates, where our DFT code's match a calculation with all the electrons."}, "notes": ["Sites are numbered by element in the order of the structure's list, and are given only where an element's atoms differ by 0.05 e or more.", "A Bader charge is not an oxidation state: in a salt it's usually smaller, and in an alloy it also counts how the atoms share the space.", "Our own script averages the atoms' charges, and gives any maximum of the density on a bond between two like atoms of a non-metal or metalloid to those atoms.", "Electrons between the atoms, as in an electride, count as an atom's unless the density has a maximum there.", "The remaining notes are on the crystal's structure and ground state.", "r²SCAN can give a metal moments that are too large, or that the real one lacks, and can choose the wrong order.", "r²SCAN's large moments on Mn made several metals' volumes over 5% too large in our tests."], "caution": "The crystal's structure or ground state is in some doubt; see the notes after the results.", "values": {"mean_charges_e": {"Mn": 0.93, "Ni": -0.04, "Rh": -0.5, "As": -0.74}, "charges_of_unlike_sites_e": {"As1": -0.55, "As2": -0.83}, "mean_basin_volumes_Å3": {"Mn": 11.2, "Ni": 11.9, "Rh": 16.6, "As": 17.6}}, "structure": {"cell": {"a": 3.728, "b": 10.681, "c": 6.378}, "sites": [["Mn", "2a", 0, 0, 0], ["Mn", "4d", 0, 0.2022, 0.3719], ["Ni", "4e", 0.5, 0.1256, 0.7099], ["Rh", "2b", 0.5, 0, 0.3348], ["As", "2a", 0, 0, 0.601], ["As", "4e", 0.5, 0.1693, 0.0709]], "relaxed_in": "r²SCAN", "starting_structure": "a calculated one, made by putting other elements into a structure from the Materials Project or the Crystallography Open Database and relaxing it with the learned potential PET-OMat"}, "ground_state": {"method": "r²SCAN", "program": "our DFT code", "energy_above_hull_meV_per_atom": 14, "magnetic_order": "antiferromagnetic"}, "notes_on_the_results": {"notes": ["The remaining notes are on the crystal's structure and ground state.", "Against the structure on which the magnetic orders were first compared, the lowest one's relaxation strains the crystal by up to 1.1% and shifts atoms by up to 0.05 Å."]}, "run_times": {"this_property": ["Our DFT code, r²SCAN single point with Bader charges (18 atoms, 360 k-points, spin-polarised): 76 s on 16 vCPUs (AMD EPYC)."]}}